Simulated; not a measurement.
{"material": "Nb₃Ir on N-terminated diamond(111)", "family": "contacts to diamond", "design": {"semiconductor": "diamond", "face": "(111)", "contact": "Nb3Ir", "termination": "N"}, "name": "Nb₃Ir on N-terminated diamond(111)", "semiconductor": "diamond", "semiconductor_face": "(111)", "contact": "Nb3Ir", "contact_structure": "relaxed from COD 4124664", "contact_space_group": "Pm-3n", "spin": "none, so any magnetic order is left out", "terminating_element": "N", "segregated_element": null, "method": "Periodic cells of alternating semiconductor and contact, each with two interfaces and its own orientation of the contact, which takes the strain. The learned potential PET-MAD chose each cell's endings and arrangement. Our DFT code then relaxed all but the semiconductor's middle in r²SCAN (PAW, 480 eV). A barrier joins r²SCAN's Fermi level to the bulk's HSE06 band edges through the electrostatic potential in that middle, with spin–orbit coupling in the valence edge. It and the interface energy are means of the cell's two interfaces. The interface energy is against the bulk semiconductor and the strained contact, whose strain energy is the learned potential's, at the chemical potentials given, which are in the middle of any range that is left free, and against the pure element for any added atoms. That with no reservoir has each cell at the potentials that favour it least, of those that the two crystals allow. A relaxation has settled once its forces are under 0.12 eV/Å and the next step promises under 0.03 eV, or once they are under 0.35 eV/Å and two steps have gained under 0.03 eV.", "check_against_measurements": {"summary": "This method failed its comparison with measurements on such contacts. Against published hole barriers of 38 contacts on bare or terminated diamond, it was 0.62 eV off (root mean square), and 0.31 eV too high on average. The difference between two contacts or terminations was 0.66 eV off, which ties with the 0.67 eV of predicting none. Compounds and interface energies are unchecked. That comparison came before terminated faces were made to keep their order, and a rerun of most of those cases was no better. The calculated gap is 5.30 eV, against a measured 5.47 (as quoted by Baumann and Nemanich, Journal of Applied Physics 83, 2072, 1998). So these values are this method's, and aren't known to be a real contact's.", "properties": {}}, "notes": ["every interface is clean and at 0 K; the search lets the outer 3 to 4 Å of each crystal mix, which for a reactive metal can take up most or all of the contact, as that may be only 11 Å thick", "the search is short and can miss the lowest arrangement, and the barriers have no image lowering or band bending", "the k-mesh is shifted to leave out the zone's centre, so states at a band's very edge aren't sampled; a negative barrier means that the Fermi level lies in the band, and its size is rough", "VASP supplied the band edges' small steps from the k-mesh to the true extrema, and the spin–orbit shift", "each face has one terminating atom for each of its outer atoms, and the search favoured arrangements that keep that layer on it under the contact"], "caution": "Some of these results are doubtful; see the notes after them.", "electron_barrier_eV": 0.61, "hole_barrier_eV": 4.69, "hse06_band_gap_eV": 5.3, "interface_energy_J_per_m2": 5.82, "interface_energy_with_no_reservoir_J_per_m2": 5.98, "values_are": "means over the cells", "cells_without_a_result": 0, "barrier_standard_error_eV": 0.12, "barrier_standard_error_is": "from the 0.17 eV by which such a contact's cells usually scatter", "chemical_potentials_against_the_elements_eV": {"C": 0.0, "Nb": -0.33, "Ir": -0.98}, "cells": [{"contact_face": "(111)", "contact_strains_percent": [3.7, 3.7], "area_angstrom2": 49.4, "formula": "C144Ir9N18Nb30", "electron_barrier_eV": 0.64, "hole_barrier_eV": 4.65, "interface_energy_J_per_m2": 5.81, "rough_electron_barriers_at_the_semiconductors_upper_and_lower_faces_from_the_field_in_its_middle_eV": [0.72, 0.57], "k_mesh": [4, 4, 1], "largest_force_eV_per_angstrom": 0.799, "relaxation_settled": false, "thickest_mixed_layer_angstrom": 0.0, "contact_atoms": 39, "contact_atoms_over_3.6_angstrom_from_the_semiconductors": 33, "structure_from_the_learned_potential": {"lattice_angstrom": [[7.553, 0.0, 0.0], [-3.777, 6.541, 0.0], [0.003, 2.902, 34.176]], "species": ["Nb", "Nb", "Nb", "Ir", "Nb", "Nb", "Nb", "Ir", "Nb", "Nb", "Nb", "N", "N", "N", "N", "N", "N", "N", "N", "N", "C", "C", "C", "C", "C", "C", "C", "C", "C", "C", "C", "C", "C", "C", "C", "C", "C", "C", "C", "C", "C", "C", "C", "C", "C", "C", "C", "C", "C", "C", "C", "C", "C", "C", "C", "C", "C", "C", "C", "C", "C", "C", "C", "C", "C", "C", "C", "C", "C", "C", "C", "C", "C", "C", "C", "C", "C", "C", "C", "C", "C", "C", "C", "C", "C", "C", "C", "C", "C", "C", "C", "C", "C", "C", "C", "C", "C", "C", "C", "C", "C", "C", "C", "C", "C", "C", "C", "C", "C", "C", "C", "C", "C", "C", "C", "C", "C", "C", "C", "C", "C", "C", "C", "C", "C", "C", "C", "C", "C", "C", "C", "C", "C", "C", "C", "C", "C", "C", "C", "C", "C", "C", "C", "C", "C", "C", "C", "C", "C", "C", "C", "C", "C", "C", "C", "C", "C", "C", "C", "C", "C", "C", "C", "C", "N", "N", "N", "N", "N", "N", "N", "N", "N", "Nb", "Nb", "Nb", "Ir", "Nb", "Nb", "Nb", "Ir", "Nb", "Nb", "Nb", "Ir", "Nb", "Nb", "Nb", "Ir", "Nb", "Nb", "Nb", "Ir", "Nb", "Nb", "Nb", "Ir", "Nb", "Nb", "Nb", "Ir"], "cartesian_positions_angstrom": [[0.342, 1.998, -13.505], [0.304, 5.272, -13.508], [3.16, 3.671, -13.505], [5.041, 1.466, -12.751], [3.191, 5.904, -12.066], [2.265, 0.85, -12.071], [-1.647, 4.186, -12.057], [1.264, 3.647, -11.565], [-0.606, 1.783, -10.796], [3.809, 2.958, -10.797], [0.586, 6.187, -10.794], [1.247, 5.105, -8.493], [6.301, 0.746, -8.471], [-0.006, 2.892, -8.492], [2.538, 2.908, -8.492], [1.258, 0.73, -8.466], [3.778, 5.081, -8.464], [5.015, 2.9, -8.471], [-1.25, 5.084, -8.471], [3.786, 0.709, -8.471], [1.261, 3.638, -7.985], [-1.264, 3.64, -7.96], [2.529, 5.815, -7.962], [2.513, 1.45, -7.955], [-2.512, 5.814, -7.955], [5.034, 1.452, -7.929], [-0.006, 5.804, -7.915], [3.772, 3.642, -7.917], [0.014, 1.456, -7.92], [1.259, 3.635, -6.436], [-2.521, 5.815, -6.425], [-1.261, 3.628, -6.427], [2.524, 1.452, -6.421], [2.521, 5.818, -6.429], [3.782, 3.638, -6.41], [0.006, 5.816, -6.407], [5.034, 1.454, -6.412], [0.003, 1.454, -6.412], [1.262, 2.182, -5.912], [2.518, 4.363, -5.915], [2.518, -0.004, -5.906], [3.777, 6.543, -5.908], [3.777, 2.184, -5.902], [-0.002, 4.359, -5.915], [1.266, 6.542, -5.903], [5.041, 4.363, -5.906], [6.296, 2.179, -5.901], [3.775, 2.18, -4.36], [1.26, 2.181, -4.364], [-3.78, 6.541, -4.365], [2.513, 4.363, -4.366], [-1.259, 6.543, -4.361], [1.259, 6.542, -4.36], [-0.0, 4.358, -4.368], [-2.518, 4.36, -4.362], [-1.259, 2.181, -4.358], [5.034, 2.907, -3.851], [3.775, 5.088, -3.854], [6.294, 0.726, -3.849], [0.002, 2.908, -3.851], [-1.26, 5.087, -3.855], [1.258, 0.725, -3.853], [2.517, 2.909, -3.852], [1.256, 5.087, -3.851], [3.776, 0.727, -3.85], [5.036, 2.907, -2.313], [3.777, 5.088, -2.313], [6.294, 0.727, -2.313], [0.0, 2.907, -2.313], [-1.259, 5.088, -2.313], [1.259, 0.727, -2.313], [2.518, 2.907, -2.313], [1.259, 5.088, -2.313], [3.777, 0.727, -2.313], [-1.259, 3.634, -1.799], [-2.518, 5.814, -1.799], [0.0, 1.454, -1.799], [1.259, 3.634, -1.799], [0.0, 5.814, -1.799], [2.518, 1.454, -1.799], [3.777, 3.634, -1.799], [2.518, 5.814, -1.799], [5.036, 1.454, -1.799], [-1.259, 3.634, -0.257], [-2.518, 5.814, -0.257], [0.0, 1.454, -0.257], [1.259, 3.634, -0.257], [0.0, 5.814, -0.257], [2.518, 1.454, -0.257], [3.777, 3.634, -0.257], [2.518, 5.814, -0.257], [5.036, 1.454, -0.257], [0.0, 4.361, 0.257], [-1.259, 6.541, 0.257], [1.259, 2.18, 0.257], [2.518, 4.361, 0.257], [1.259, 6.541, 0.257], [3.777, 2.18, 0.257], [5.036, 4.361, 0.257], [0.0, 0.0, 0.257], [-1.259, 2.18, 0.257], [0.0, 4.361, 1.799], [-1.259, 6.541, 1.799], [1.259, 2.18, 1.799], [2.518, 4.361, 1.799], [1.259, 6.541, 1.799], [3.777, 2.18, 1.799], [5.036, 4.361, 1.799], [0.0, 0.0, 1.799], [-1.259, 2.18, 1.799], [1.259, 5.088, 2.313], [3.777, 0.727, 2.313], [2.518, 2.907, 2.313], [3.777, 5.088, 2.313], [6.294, 0.727, 2.313], [5.036, 2.907, 2.313], [-1.259, 5.088, 2.313], [1.259, 0.727, 2.313], [0.0, 2.907, 2.313], [1.264, 5.086, 3.853], [3.78, 0.729, 3.854], [2.523, 2.908, 3.853], [3.784, 5.088, 3.851], [6.302, 0.726, 3.853], [5.04, 2.909, 3.85], [-1.256, 5.086, 3.85], [1.264, 0.726, 3.853], [0.006, 2.905, 3.852], [2.524, 5.814, 4.36], [5.041, 1.455, 4.356], [1.261, 3.63, 4.364], [0.004, 5.813, 4.355], [3.782, 3.634, 4.362], [-1.252, 3.633, 4.359], [0.009, 1.452, 4.366], [2.521, 1.457, 4.364], [-2.513, 5.814, 4.363], [5.039, 1.453, 5.902], [0.007, 5.814, 5.9], [2.515, 5.814, 5.905], [3.78, 3.629, 5.906], [-1.256, 3.634, 5.902], [1.258, 3.634, 5.913], [-2.511, 5.816, 5.906], [0.008, 1.452, 5.914], [2.523, 1.455, 5.913], [2.52, 4.36, 6.406], [-1.255, 2.178, 6.407], [2.527, -0.0, 6.407], [5.036, 0.003, 6.419], [-0.002, 4.364, 6.424], [-2.516, 4.361, 6.41], [3.784, 2.179, 6.428], [-3.775, 6.535, 6.417], [1.265, 2.181, 6.435], [2.512, 4.366, 7.915], [-1.25, 2.168, 7.916], [2.536, 0.002, 7.916], [5.031, 4.362, 7.928], [1.275, 6.538, 7.948], [0.008, 4.363, 7.959], [3.786, 2.17, 7.962], [7.556, 0.005, 7.952], [1.264, 2.177, 7.983], [1.262, 5.082, 8.464], [6.308, 0.73, 8.463], [5.057, 2.91, 8.47], [-1.269, 5.093, 8.472], [3.784, 0.718, 8.459], [3.768, 5.081, 8.475], [2.528, 2.926, 8.48], [-0.016, 2.9, 8.49], [1.28, 0.708, 8.485], [3.149, 4.058, 10.792], [-1.291, 2.885, 10.8], [-1.849, 6.161, 10.802], [1.274, 2.199, 11.567], [3.127, 6.471, 12.064], [0.272, 4.977, 12.069], [4.184, 1.664, 12.077], [-2.516, 4.365, 12.766], [2.228, 0.56, 13.502], [-0.619, 2.172, 13.504], [2.194, 3.834, 13.508], [5.046, 0.007, 14.154], [-3.465, 5.979, 14.924], [4.131, 2.736, 14.926], [-0.637, 4.397, 14.923], [1.267, 2.188, 15.644], [2.201, 4.931, 16.38], [5.982, 1.623, 16.381], [3.175, 0.015, 16.382], [-2.508, 4.365, 17.085], [0.337, 3.81, 17.795], [0.333, 0.57, 17.797], [3.136, 2.188, 17.799], [5.045, 0.007, 18.522], [-1.548, 2.762, 19.255], [-1.594, 5.999, 19.257], [3.175, 4.348, 19.254], [1.272, 2.184, 20.011]]}, "structure_relaxed_in_r2scan": {"lattice_angstrom": [[7.553, 0.0, 0.0], [-3.777, 6.541, 0.0], [-0.1, 2.882, 34.845]], "species": ["Nb", "Nb", "Nb", "Ir", "Nb", "Nb", "Nb", "Ir", "Nb", "Nb", "Nb", "N", "N", "N", "N", "N", "N", "N", "N", "N", "C", "C", "C", "C", "C", "C", "C", "C", "C", "C", "C", "C", "C", "C", "C", "C", "C", "C", "C", "C", "C", "C", "C", "C", "C", "C", "C", "C", "C", "C", "C", "C", "C", "C", "C", "C", "C", "C", "C", "C", "C", "C", "C", "C", "C", "C", "C", "C", "C", "C", "C", "C", "C", "C", "C", "C", "C", "C", "C", "C", "C", "C", "C", "C", "C", "C", "C", "C", "C", "C", "C", "C", "C", "C", "C", "C", "C", "C", "C", "C", "C", "C", "C", "C", "C", "C", "C", "C", "C", "C", "C", "C", "C", "C", "C", "C", "C", "C", "C", "C", "C", "C", "C", "C", "C", "C", "C", "C", "C", "C", "C", "C", "C", "C", "C", "C", "C", "C", "C", "C", "C", "C", "C", "C", "C", "C", "C", "C", "C", "C", "C", "C", "C", "C", "C", "C", "C", "C", "C", "C", "C", "C", "C", "C", "N", "N", "N", "N", "N", "N", "N", "N", "N", "Nb", "Nb", "Nb", "Ir", "Nb", "Nb", "Nb", "Ir", "Nb", "Nb", "Nb", "Ir", "Nb", "Nb", "Nb", "Ir", "Nb", "Nb", "Nb", "Ir", "Nb", "Nb", "Nb", "Ir", "Nb", "Nb", "Nb", "Ir"], "cartesian_positions_angstrom": [[0.434, 2.021, -13.89], [0.352, 5.303, -13.874], [3.219, 3.716, -13.856], [5.097, 1.505, -13.221], [3.181, 6.017, -12.472], [2.437, 0.893, -12.449], [-1.627, 4.112, -12.458], [1.339, 3.665, -11.915], [-0.655, 1.809, -11.162], [3.894, 2.876, -11.107], [0.701, 6.232, -11.129], [1.26, 5.093, -8.481], [6.312, 0.736, -8.487], [0.009, 2.901, -8.477], [2.535, 2.906, -8.476], [1.267, 0.726, -8.46], [3.783, 5.072, -8.463], [5.0, 2.883, -8.506], [-1.237, 5.08, -8.45], [3.79, 0.71, -8.487], [1.263, 3.63, -7.985], [-1.224, 3.67, -7.961], [2.528, 5.804, -7.972], [2.512, 1.445, -7.967], [-2.511, 5.809, -7.965], [5.025, 1.46, -7.971], [-0.006, 5.791, -7.943], [3.766, 3.629, -7.949], [0.014, 1.452, -7.952], [1.262, 3.632, -6.431], [-2.514, 5.811, -6.423], [-1.253, 3.635, -6.427], [2.524, 1.449, -6.426], [2.52, 5.815, -6.429], [3.78, 3.63, -6.418], [0.004, 5.81, -6.416], [5.035, 1.454, -6.428], [0.004, 1.452, -6.42], [1.263, 2.18, -5.913], [2.52, 4.36, -5.915], [2.52, -0.002, -5.908], [3.78, 6.54, -5.915], [3.779, 2.179, -5.91], [0.004, 4.358, -5.907], [1.261, 6.541, -5.915], [5.037, 4.359, -5.912], [6.295, 2.18, -5.918], [3.777, 2.18, -4.367], [1.261, 2.18, -4.368], [-3.774, 6.539, -4.372], [2.517, 4.36, -4.368], [-1.259, 6.54, -4.367], [1.26, 6.542, -4.37], [0.002, 4.359, -4.363], [-2.517, 4.362, -4.37], [-1.258, 2.181, -4.371], [5.036, 2.909, -3.856], [3.777, 5.087, -3.855], [6.297, 0.726, -3.857], [0.002, 2.907, -3.854], [-1.259, 5.086, -3.854], [1.26, 0.726, -3.854], [2.518, 2.907, -3.854], [1.26, 5.087, -3.853], [3.776, 0.726, -3.855], [5.036, 2.907, -2.313], [3.777, 5.088, -2.313], [6.294, 0.727, -2.313], [0.0, 2.907, -2.313], [-1.259, 5.088, -2.313], [1.259, 0.727, -2.313], [2.518, 2.907, -2.313], [1.259, 5.088, -2.313], [3.777, 0.727, -2.313], [-1.259, 3.634, -1.799], [-2.518, 5.814, -1.799], [0.0, 1.454, -1.799], [1.259, 3.634, -1.799], [0.0, 5.814, -1.799], [2.518, 1.454, -1.799], [3.777, 3.634, -1.799], [2.518, 5.814, -1.799], [5.036, 1.454, -1.799], [-1.259, 3.634, -0.257], [-2.518, 5.814, -0.257], [0.0, 1.454, -0.257], [1.259, 3.634, -0.257], [0.0, 5.814, -0.257], [2.518, 1.454, -0.257], [3.777, 3.634, -0.257], [2.518, 5.814, -0.257], [5.036, 1.454, -0.257], [0.0, 4.361, 0.257], [-1.259, 6.541, 0.257], [1.259, 2.18, 0.257], [2.518, 4.361, 0.257], [1.259, 6.541, 0.257], [3.777, 2.18, 0.257], [5.036, 4.361, 0.257], [0.0, 0.0, 0.257], [-1.259, 2.18, 0.257], [0.0, 4.361, 1.799], [-1.259, 6.541, 1.799], [1.259, 2.18, 1.799], [2.518, 4.361, 1.799], [1.259, 6.541, 1.799], [3.777, 2.18, 1.799], [5.036, 4.361, 1.799], [0.0, 0.0, 1.799], [-1.259, 2.18, 1.799], [1.259, 5.088, 2.313], [3.777, 0.727, 2.313], [2.518, 2.907, 2.313], [3.777, 5.088, 2.313], [6.294, 0.727, 2.313], [5.036, 2.907, 2.313], [-1.259, 5.088, 2.313], [1.259, 0.727, 2.313], [0.0, 2.907, 2.313], [1.258, 5.088, 3.855], [3.776, 0.727, 3.853], [2.516, 2.907, 3.853], [3.774, 5.087, 3.857], [6.292, 0.728, 3.856], [5.036, 2.906, 3.855], [-1.258, 5.088, 3.855], [1.257, 0.728, 3.853], [0.0, 2.907, 3.854], [2.515, 5.817, 4.37], [5.033, 1.454, 4.37], [1.257, 3.635, 4.368], [0.001, 5.815, 4.368], [3.777, 3.632, 4.371], [-1.258, 3.635, 4.368], [-0.001, 1.454, 4.369], [2.515, 1.455, 4.36], [-2.519, 5.814, 4.369], [5.033, 1.457, 5.913], [-0.001, 5.818, 5.909], [2.516, 5.817, 5.914], [3.777, 3.633, 5.918], [-1.261, 3.636, 5.912], [1.257, 3.636, 5.914], [-2.52, 5.814, 5.915], [-0.004, 1.454, 5.916], [2.512, 1.457, 5.901], [2.518, 4.363, 6.421], [-1.263, 2.187, 6.421], [2.513, 0.007, 6.41], [5.033, 0.004, 6.425], [-0.005, 4.366, 6.426], [-2.516, 4.36, 6.43], [3.765, 2.176, 6.425], [-3.778, 6.539, 6.432], [1.256, 2.181, 6.429], [2.509, 4.36, 7.953], [-1.245, 2.202, 7.954], [2.53, 0.032, 7.934], [5.063, 4.347, 7.975], [1.252, 6.55, 7.968], [0.007, 4.372, 7.969], [3.706, 2.117, 7.948], [7.543, 0.012, 7.977], [1.264, 2.186, 7.982], [1.255, 5.088, 8.459], [6.288, 0.747, 8.467], [5.108, 2.96, 8.524], [-1.267, 5.109, 8.485], [3.749, 0.734, 8.446], [3.761, 5.072, 8.495], [2.509, 2.903, 8.469], [-0.01, 2.911, 8.476], [1.263, 0.722, 8.48], [3.241, 4.07, 11.102], [-1.317, 2.976, 11.05], [-1.895, 6.16, 11.074], [1.248, 2.199, 11.869], [3.174, 6.394, 12.42], [0.147, 4.966, 12.402], [4.205, 1.748, 12.415], [-2.522, 4.358, 13.168], [2.227, 0.56, 13.821], [-0.641, 2.15, 13.802], [2.146, 3.843, 13.838], [5.032, 0.008, 14.483], [-3.478, 6.014, 15.262], [4.079, 2.749, 15.25], [-0.673, 4.363, 15.26], [1.247, 2.194, 15.989], [2.173, 4.922, 16.698], [5.961, 1.638, 16.671], [3.16, 0.021, 16.669], [-2.537, 4.374, 17.398], [0.306, 3.823, 18.097], [0.294, 0.566, 18.123], [3.096, 2.182, 18.127], [5.008, 0.01, 18.806], [-1.596, 2.733, 19.533], [-1.602, 5.997, 19.546], [3.152, 4.382, 19.534], [1.224, 2.197, 20.312]]}}, {"contact_face": "(111)", "contact_strains_percent": [3.7, 3.7], "area_angstrom2": 49.4, "formula": "C144Ir9N18Nb30", "electron_barrier_eV": 0.57, "hole_barrier_eV": 4.73, "interface_energy_J_per_m2": 5.84, "k_mesh": [4, 4, 1], "largest_force_eV_per_angstrom": 0.344, "relaxation_settled": true, "thickest_mixed_layer_angstrom": 0.0, "contact_atoms": 39, "contact_atoms_over_3.6_angstrom_from_the_semiconductors": 33, "structure_from_the_learned_potential": {"lattice_angstrom": [[7.553, 0.0, 0.0], [-3.777, 6.541, 0.0], [-0.02, 1.45, 34.189]], "species": ["Nb", "Nb", "Nb", "Ir", "Nb", "Nb", "Nb", "Ir", "Nb", "Nb", "Nb", "N", "N", "N", "N", "N", "N", "N", "N", "N", "C", "C", "C", "C", "C", "C", "C", "C", "C", "C", "C", "C", "C", "C", "C", "C", "C", "C", "C", "C", "C", "C", "C", "C", "C", "C", "C", "C", "C", "C", "C", "C", "C", "C", "C", "C", "C", "C", "C", "C", "C", "C", "C", "C", "C", "C", "C", "C", "C", "C", "C", "C", "C", "C", "C", "C", "C", "C", "C", "C", "C", "C", "C", "C", "C", "C", "C", "C", "C", "C", "C", "C", "C", "C", "C", "C", "C", "C", "C", "C", "C", "C", "C", "C", "C", "C", "C", "C", "C", "C", "C", "C", "C", "C", "C", "C", "C", "C", "C", "C", "C", "C", "C", "C", "C", "C", "C", "C", "C", "C", "C", "C", "C", "C", "C", "C", "C", "C", "C", "C", "C", "C", "C", "C", "C", "C", "C", "C", "C", "C", "C", "C", "C", "C", "C", "C", "C", "C", "C", "C", "C", "C", "C", "C", "N", "N", "N", "N", "N", "N", "N", "N", "N", "Nb", "Nb", "Nb", "Ir", "Nb", "Nb", "Nb", "Ir", "Nb", "Nb", "Nb", "Ir", "Nb", "Nb", "Nb", "Ir", "Nb", "Nb", "Nb", "Ir", "Nb", "Nb", "Nb", "Ir", "Nb", "Nb", "Nb", "Ir"], "cartesian_positions_angstrom": [[-1.571, 5.999, -13.505], [3.164, 4.336, -13.506], [-1.538, 2.725, -13.506], [1.277, 6.534, -12.762], [0.417, 3.812, -12.073], [0.291, 0.61, -12.054], [3.126, 2.096, -12.069], [-2.498, 4.353, -11.552], [5.706, 1.804, -10.806], [2.519, 5.056, -10.809], [-0.629, 6.202, -10.806], [1.263, 0.719, -8.472], [3.761, 5.082, -8.48], [5.048, 2.895, -8.485], [-1.251, 5.106, -8.483], [6.284, 0.738, -8.474], [-0.004, 2.908, -8.47], [3.772, 0.71, -8.479], [2.522, 2.915, -8.469], [1.275, 5.087, -8.472], [3.771, 3.627, -7.954], [0.008, 1.461, -7.946], [-1.249, 3.631, -7.952], [2.51, 1.458, -7.948], [-2.518, 5.825, -7.951], [1.261, 3.624, -7.949], [5.035, 1.454, -7.93], [0.005, 5.815, -7.926], [2.517, 5.817, -7.929], [3.782, 3.632, -6.423], [2.519, 1.452, -6.42], [0.005, 1.451, -6.419], [-2.519, 5.814, -6.421], [-1.256, 3.638, -6.421], [1.261, 3.633, -6.421], [5.034, 1.447, -6.41], [0.005, 5.815, -6.409], [2.522, 5.817, -6.408], [2.516, 0.001, -5.908], [1.259, 2.179, -5.913], [6.3, 2.181, -5.912], [5.039, 4.362, -5.918], [2.518, 4.357, -5.909], [3.775, 2.179, -5.91], [0.003, 4.36, -5.908], [7.557, 0.001, -5.908], [1.262, 6.537, -5.894], [2.516, -0.002, -4.367], [6.293, 2.178, -4.365], [5.033, 4.361, -4.369], [2.513, 4.362, -4.365], [3.772, 2.178, -4.365], [1.258, 2.177, -4.366], [0.0, 0.002, -4.362], [0.001, 4.358, -4.361], [5.033, 0.001, -4.356], [5.034, 2.906, -3.86], [3.773, 5.086, -3.86], [6.293, 0.725, -3.854], [-0.002, 2.904, -3.854], [-1.26, 5.087, -3.858], [1.261, 0.724, -3.855], [2.515, 2.909, -3.857], [1.258, 5.089, -3.852], [3.772, 0.725, -3.854], [5.036, 2.907, -2.313], [3.777, 5.088, -2.313], [6.294, 0.727, -2.313], [0.0, 2.907, -2.313], [-1.259, 5.088, -2.313], [1.259, 0.727, -2.313], [2.518, 2.907, -2.313], [1.259, 5.088, -2.313], [3.777, 0.727, -2.313], [-1.259, 3.634, -1.799], [-2.518, 5.814, -1.799], [0.0, 1.454, -1.799], [1.259, 3.634, -1.799], [0.0, 5.814, -1.799], [2.518, 1.454, -1.799], [3.777, 3.634, -1.799], [2.518, 5.814, -1.799], [5.036, 1.454, -1.799], [-1.259, 3.634, -0.257], [-2.518, 5.814, -0.257], [0.0, 1.454, -0.257], [1.259, 3.634, -0.257], [0.0, 5.814, -0.257], [2.518, 1.454, -0.257], [3.777, 3.634, -0.257], [2.518, 5.814, -0.257], [5.036, 1.454, -0.257], [0.0, 4.361, 0.257], [-1.259, 6.541, 0.257], [1.259, 2.18, 0.257], [2.518, 4.361, 0.257], [1.259, 6.541, 0.257], [3.777, 2.18, 0.257], [5.036, 4.361, 0.257], [0.0, 0.0, 0.257], [-1.259, 2.18, 0.257], [0.0, 4.361, 1.799], [-1.259, 6.541, 1.799], [1.259, 2.18, 1.799], [2.518, 4.361, 1.799], [1.259, 6.541, 1.799], [3.777, 2.18, 1.799], [5.036, 4.361, 1.799], [0.0, 0.0, 1.799], [-1.259, 2.18, 1.799], [1.259, 5.088, 2.313], [3.777, 0.727, 2.313], [2.518, 2.907, 2.313], [3.777, 5.088, 2.313], [6.294, 0.727, 2.313], [5.036, 2.907, 2.313], [-1.259, 5.088, 2.313], [1.259, 0.727, 2.313], [0.0, 2.907, 2.313], [1.265, 5.086, 3.856], [3.78, 0.722, 3.855], [2.519, 2.907, 3.858], [3.78, 5.083, 3.856], [6.295, 0.724, 3.853], [5.04, 2.908, 3.856], [-1.255, 5.087, 3.856], [1.262, 0.726, 3.856], [0.003, 2.905, 3.856], [2.524, 5.812, 4.369], [5.036, 1.453, 4.364], [0.001, 1.45, 4.371], [2.523, 1.452, 4.364], [-1.254, 3.634, 4.367], [-2.515, 5.813, 4.364], [3.779, 3.63, 4.37], [1.261, 3.634, 4.366], [0.006, 5.81, 4.367], [5.039, 1.451, 5.904], [2.521, 5.812, 5.912], [2.517, 1.449, 5.911], [-1.26, 3.637, 5.914], [0.003, 1.454, 5.919], [-0.002, 5.81, 5.915], [-2.517, 5.813, 5.911], [1.259, 3.634, 5.912], [3.774, 3.635, 5.919], [5.041, -0.002, 6.411], [6.29, 2.184, 6.412], [3.777, 2.173, 6.412], [-1.259, 6.539, 6.425], [3.776, 6.539, 6.422], [1.263, 2.184, 6.428], [5.034, 4.361, 6.428], [0.002, 4.354, 6.424], [2.512, 4.361, 6.428], [1.265, 6.544, 7.93], [3.784, 2.174, 7.933], [6.293, 2.177, 7.932], [-3.761, 6.536, 7.954], [2.516, -0.01, 7.956], [1.265, 2.164, 7.96], [5.038, 4.367, 7.956], [-0.009, 4.36, 7.956], [2.533, 4.366, 7.961], [3.78, 5.082, 8.48], [1.262, 0.727, 8.482], [-1.254, 5.086, 8.479], [6.302, 0.737, 8.483], [5.023, 2.905, 8.484], [3.788, 0.712, 8.479], [1.248, 5.101, 8.487], [-0.002, 2.885, 8.489], [2.537, 2.906, 8.487], [0.599, 6.186, 10.813], [-0.631, 1.776, 10.815], [3.81, 2.908, 10.815], [1.258, 3.626, 11.554], [2.255, 0.834, 12.077], [-1.656, 4.161, 12.073], [3.177, 5.883, 12.082], [5.035, 1.442, 12.784], [3.143, 3.64, 13.509], [0.328, 1.981, 13.512], [0.3, 5.252, 13.511], [-2.522, 5.801, 14.166], [3.161, 1.42, 14.933], [-1.608, 3.078, 14.932], [2.215, 6.378, 14.937], [1.26, 3.622, 15.658], [-0.652, 5.8, 16.386], [4.094, 4.187, 16.39], [0.328, 0.883, 16.391], [5.033, 1.44, 17.096], [-0.614, 3.626, 17.803], [2.193, 5.241, 17.807], [2.19, 2.004, 17.809], [-2.516, 5.803, 18.528], [-0.648, 1.469, 19.265], [0.342, 6.349, 19.264], [4.079, 3.051, 19.264], [1.256, 3.619, 20.02]]}, "structure_relaxed_in_r2scan": {"lattice_angstrom": [[7.553, 0.0, 0.0], [-3.777, 6.541, 0.0], [0.002, 1.485, 34.689]], "species": ["Nb", "Nb", "Nb", "Ir", "Nb", "Nb", "Nb", "Ir", "Nb", "Nb", "Nb", "N", "N", "N", "N", "N", "N", "N", "N", "N", "C", "C", "C", "C", "C", "C", "C", "C", "C", "C", "C", "C", "C", "C", "C", "C", "C", "C", "C", "C", "C", "C", "C", "C", "C", "C", "C", "C", "C", "C", "C", "C", "C", "C", "C", "C", "C", "C", "C", "C", "C", "C", "C", "C", "C", "C", "C", "C", "C", "C", "C", "C", "C", "C", "C", "C", "C", "C", "C", "C", "C", "C", "C", "C", "C", "C", "C", "C", "C", "C", "C", "C", "C", "C", "C", "C", "C", "C", "C", "C", "C", "C", "C", "C", "C", "C", "C", "C", "C", "C", "C", "C", "C", "C", "C", "C", "C", "C", "C", "C", "C", "C", "C", "C", "C", "C", "C", "C", "C", "C", "C", "C", "C", "C", "C", "C", "C", "C", "C", "C", "C", "C", "C", "C", "C", "C", "C", "C", "C", "C", "C", "C", "C", "C", "C", "C", "C", "C", "C", "C", "C", "C", "C", "C", "N", "N", "N", "N", "N", "N", "N", "N", "N", "Nb", "Nb", "Nb", "Ir", "Nb", "Nb", "Nb", "Ir", "Nb", "Nb", "Nb", "Ir", "Nb", "Nb", "Nb", "Ir", "Nb", "Nb", "Nb", "Ir", "Nb", "Nb", "Nb", "Ir", "Nb", "Nb", "Nb", "Ir"], "cartesian_positions_angstrom": [[-1.599, 5.995, -13.823], [3.158, 4.294, -13.787], [-1.525, 2.702, -13.808], [1.285, 6.503, -13.15], [0.445, 3.887, -12.386], [0.177, 0.569, -12.377], [3.186, 2.005, -12.399], [-2.525, 4.341, -11.845], [5.677, 1.779, -11.072], [2.506, 5.113, -11.043], [-0.528, 6.191, -11.112], [1.278, 0.732, -8.467], [3.769, 5.082, -8.485], [5.06, 2.888, -8.472], [-1.221, 5.119, -8.479], [6.296, 0.73, -8.491], [0.026, 2.897, -8.463], [3.78, 0.715, -8.484], [2.524, 2.897, -8.462], [1.286, 5.092, -8.497], [3.773, 3.629, -7.973], [0.021, 1.468, -7.969], [-1.235, 3.629, -7.974], [2.513, 1.454, -7.967], [-2.5, 5.839, -7.972], [1.263, 3.604, -7.963], [5.05, 1.463, -7.952], [0.012, 5.828, -7.956], [2.511, 5.815, -7.961], [3.792, 3.636, -6.43], [2.528, 1.456, -6.427], [0.007, 1.454, -6.43], [-2.509, 5.82, -6.429], [-1.252, 3.642, -6.436], [1.266, 3.629, -6.426], [5.039, 1.458, -6.42], [0.013, 5.822, -6.423], [2.522, 5.813, -6.424], [2.525, 0.004, -5.912], [1.263, 2.177, -5.907], [6.302, 2.188, -5.915], [5.044, 4.369, -5.918], [2.526, 4.356, -5.92], [3.78, 2.187, -5.909], [0.006, 4.366, -5.915], [7.556, 0.002, -5.919], [1.27, 6.546, -5.91], [2.52, -0.001, -4.369], [6.297, 2.184, -4.369], [5.043, 4.365, -4.37], [2.518, 4.363, -4.374], [3.782, 2.181, -4.367], [1.259, 2.184, -4.365], [0.002, 0.003, -4.373], [0.004, 4.359, -4.371], [5.04, 0.002, -4.369], [5.039, 2.911, -3.853], [3.778, 5.089, -3.86], [6.297, 0.73, -3.855], [0.0, 2.909, -3.85], [-1.251, 5.089, -3.851], [1.261, 0.728, -3.854], [2.52, 2.909, -3.856], [1.26, 5.09, -3.856], [3.779, 0.725, -3.852], [5.036, 2.907, -2.313], [3.777, 5.088, -2.313], [6.294, 0.727, -2.313], [0.0, 2.907, -2.313], [-1.259, 5.088, -2.313], [1.259, 0.727, -2.313], [2.518, 2.907, -2.313], [1.259, 5.088, -2.313], [3.777, 0.727, -2.313], [-1.259, 3.634, -1.799], [-2.518, 5.814, -1.799], [0.0, 1.454, -1.799], [1.259, 3.634, -1.799], [0.0, 5.814, -1.799], [2.518, 1.454, -1.799], [3.777, 3.634, -1.799], [2.518, 5.814, -1.799], [5.036, 1.454, -1.799], [-1.259, 3.634, -0.257], [-2.518, 5.814, -0.257], [0.0, 1.454, -0.257], [1.259, 3.634, -0.257], [0.0, 5.814, -0.257], [2.518, 1.454, -0.257], [3.777, 3.634, -0.257], [2.518, 5.814, -0.257], [5.036, 1.454, -0.257], [0.0, 4.361, 0.257], [-1.259, 6.541, 0.257], [1.259, 2.18, 0.257], [2.518, 4.361, 0.257], [1.259, 6.541, 0.257], [3.777, 2.18, 0.257], [5.036, 4.361, 0.257], [0.0, 0.0, 0.257], [-1.259, 2.18, 0.257], [0.0, 4.361, 1.799], [-1.259, 6.541, 1.799], [1.259, 2.18, 1.799], [2.518, 4.361, 1.799], [1.259, 6.541, 1.799], [3.777, 2.18, 1.799], [5.036, 4.361, 1.799], [0.0, 0.0, 1.799], [-1.259, 2.18, 1.799], [1.259, 5.088, 2.313], [3.777, 0.727, 2.313], [2.518, 2.907, 2.313], [3.777, 5.088, 2.313], [6.294, 0.727, 2.313], [5.036, 2.907, 2.313], [-1.259, 5.088, 2.313], [1.259, 0.727, 2.313], [0.0, 2.907, 2.313], [1.252, 5.088, 3.853], [3.778, 0.726, 3.854], [2.518, 2.902, 3.857], [3.779, 5.088, 3.855], [6.295, 0.725, 3.853], [5.032, 2.906, 3.855], [-1.256, 5.086, 3.851], [1.257, 0.729, 3.853], [-0.0, 2.914, 3.851], [2.514, 5.809, 4.367], [5.035, 1.452, 4.369], [-0.001, 1.46, 4.369], [2.518, 1.45, 4.372], [-1.263, 3.634, 4.369], [-2.514, 5.815, 4.363], [3.773, 3.634, 4.372], [1.261, 3.634, 4.372], [-0.004, 5.816, 4.372], [5.033, 1.447, 5.91], [2.512, 5.814, 5.908], [2.511, 1.451, 5.916], [-1.273, 3.637, 5.914], [-0.008, 1.455, 5.912], [-0.01, 5.806, 5.916], [-2.527, 5.814, 5.904], [1.252, 3.631, 5.919], [3.765, 3.63, 5.917], [5.028, -0.004, 6.421], [6.282, 2.182, 6.421], [3.774, 2.172, 6.426], [-1.271, 6.539, 6.425], [3.766, 6.544, 6.426], [1.25, 2.179, 6.435], [5.018, 4.365, 6.431], [-0.01, 4.351, 6.434], [2.506, 4.363, 6.431], [1.245, 6.535, 7.95], [3.775, 2.174, 7.963], [6.283, 2.181, 7.954], [-3.773, 6.544, 7.963], [2.491, -0.016, 7.962], [1.234, 2.165, 7.977], [5.032, 4.399, 7.967], [-0.024, 4.374, 7.971], [2.518, 4.367, 7.975], [3.769, 5.105, 8.469], [1.239, 0.726, 8.46], [-1.285, 5.104, 8.468], [6.287, 0.749, 8.481], [4.994, 2.898, 8.502], [3.77, 0.715, 8.491], [1.233, 5.118, 8.487], [-0.043, 2.89, 8.49], [2.524, 2.917, 8.494], [0.636, 6.204, 11.011], [-0.707, 1.805, 11.05], [3.818, 2.873, 10.979], [1.284, 3.642, 11.794], [2.355, 0.869, 12.324], [-1.694, 4.098, 12.333], [3.125, 5.984, 12.341], [5.024, 1.479, 13.086], [3.15, 3.692, 13.725], [0.354, 1.989, 13.763], [0.281, 5.28, 13.746], [-2.524, 5.834, 14.403], [3.18, 1.476, 15.176], [-1.576, 3.097, 15.165], [2.208, 6.369, 15.177], [1.261, 3.643, 15.91], [-0.652, 5.818, 16.586], [4.098, 4.199, 16.592], [0.334, 0.913, 16.609], [5.044, 1.462, 17.311], [-0.592, 3.648, 18.038], [2.212, 5.27, 18.033], [2.203, 2.013, 18.015], [-2.502, 5.824, 18.714], [-0.645, 1.454, 19.448], [0.335, 6.371, 19.462], [4.101, 3.099, 19.451], [1.281, 3.635, 20.219]]}}], "notes_on_the_results": {"notes": ["the relaxation of cell 1 stopped before it had settled, so those values aren't a fully relaxed interface's", "the search could add or remove atoms at the chemical potentials given, as if from a reservoir, and the interface energy includes what that gained; had the two crystals been their only source, with pure elements left over, the same cells would give 5.98 J/m², or less if those elements reacted in turn"]}, "run_times": ["structure search with the learned potential PET-MAD, 2 runs (201 atoms): 1,743 to 2,131 s each on 16 vCPUs (AMD EPYC).", "r²SCAN relaxation in our DFT code, 2 runs (201 atoms): 233 to 440 s each on 16 vCPUs (AMD EPYC).", "r²SCAN single point in our DFT code, 2 runs (201 atoms): 836 to 950 s each on 16 vCPUs (AMD EPYC)."]}